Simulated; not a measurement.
{"title": "HF splitting its H–F bond over AlF₂ and O, with H₂O as the proton's relay, on amorphous Al₂O₃ with 7.2 F per nm², at site 1", "sort": "a cation's further halogenation", "process": "chemical etching, by neutral molecules or atoms in a vacuum, with no ions, light or solvent", "equation": "*AlF₂ + *O + HF(g) + H₂O(g) → *AlF₂–F + *O–H + H₂O(g), where F104 is shared with Al89", "notation": "A star marks an atom that is bound to the rest of the solid, a dot a dangling bond, and (g) one molecule or atom in the gas. A cation is written with every halogen that touches it, shared ones included, and without its other anions, so that isn't its valence.", "surface": "amorphous Al₂O₃ with 7.2 F per nm². The values are those of this slab's site 1 alone, and a glass's other sites can differ widely, even with the same formula.", "molecules": ["HF, hydrogen fluoride", "H₂O, water"], "series": [{"series": "A molecule parts over two of the surface's atoms (the etchant: HF; the surface: amorphous Al₂O₃ with 7.2 F per nm²; the site: 1; the cation's halogens: F₂; the atoms to which its halves are drawn: Al and O)", "what_changes": "the proton's relay", "here": "H₂O"}, {"series": "A molecule parts over two of the surface's atoms (the etchant: HF; the proton's relay: H₂O; the cation's halogens: F₂; the atoms to which its halves are drawn: a cation and O)", "what_changes": "the surface and its site", "here": "amorphous Al₂O₃ with 7.2 F per nm²; site 1, Al and O"}], "method": {"slab": "The slab was cut from a glass that the learned potential PET-MAD-S 1.6 quenched from the melt, and that r²SCAN+rVV10 relaxed to zero stress. Its lower part is held, and carries three split water molecules. That potential placed the water, and annealed the slab, and r²SCAN+rVV10 then chose among several forms. The top's F atoms took the places of the hydroxyls from four split water molecules. For this record DFT relaxed all but the 52 held atoms of the slab's 103 (Al₃₆H₆O₅₃F₈), in a periodic cell of 10.36 by 10.70 Å at 90° (1.11 nm²) that is 27.5 Å high. The cell's sides and the held atoms' places were set beforehand, with our DFT code, another plane-wave PAW code.", "dft": "Plane-wave PAW DFT in VASP 6.6.1, with a cutoff of 500 eV, the Γ point alone, Gaussian smearing of 0.01 eV and a dipole correction. Each gas is one molecule in a box, at the same cutoff. The PAW datasets are VASP's Al, F_GW_new, H_GW and O_GW_new, whose projectors are applied in real space on slabs. Structures were converged on r²SCAN+rVV10's own forces, to 0.03 eV/Å unless a doubt says otherwise, by our optimiser, in which a learned potential only chooses the next point. Each energy is then a single point from a fresh start, with its total moment held at a whole number. Where a closed shell on a slab had orbitals that polarise easily, or a narrow gap, a start with opposed moments was tried too, and a triplet if that won, if the gap was narrow or, in r²SCAN+rVV10, if one atom had filled and empty levels close together. A molecule with a small gap was tried at other total moments. Other methods began from r²SCAN+rVV10's moments, and on a slab kept an open shell's total. The lowest state is given, and that search can miss a lower one. The values in HSE06-D3(BJ), rev-vdW-DF2 and RPBE are such single points on r²SCAN+rVV10's structures, and not those methods' own minima or saddles. RPBE has no dispersion term, so can put a state that dispersion binds, as it does a large adsorbed molecule, far too high. Short launches in RPBE start each run, seed its spins, and print the charges of r²SCAN+rVV10's orbitals, which they then hold still. Their energies and forces, of which VASP can warn, aren't used. HSE06's exact exchange is on VASP's coarser grid (PRECFOCK = Fast), which by an estimate puts about 1% of such cases off by 0.02 to 0.05 eV, or over 10% of a small value.", "search": "Paths were searched with the potential PET-MAD (PET-MAD-S 1.6, learned from r²SCAN without spin), with D3(BJ) added. From 5 choices of reacting atoms it relaxed 172 poses with the bonds half made, tried to climb from 27 of them to saddles, and drove the bonds from 16 other starts, and found 26 paths, repeats included. The choices were of these sorts: over two bonded atoms; over two atoms that aren't bonded. 5 of the lowest paths were then tried in DFT. The record gives one that runs downhill from the gas if there is one, and otherwise the lowest, preferring those without side reactions. Each saddle has a negative curvature in DFT, and was followed down on both sides. A lower path, or another reaction altogether, may exist. Any barrier between the gas and the path's start wasn't searched for in DFT. Beside those counts, a second search from 40 new starts, with another learned potential, offered DFT two further paths. The lowest product was also sought by a second search, from new starts.", "zero_point_terms": "They are harmonic, from the vibrations of 12 atoms at and around the reacting bonds, with all the others held. DFT's are from central differences of 0.03 Å, which soften the turning of an X–H, so that a free H₂'s or HF's reads up to about 200i cm⁻¹. "}, "known_errors": ["This sort of step hasn't been checked against measurements. Where 17 saddles from the same search were set against experiments, mostly for small molecules on silicon and metals, r²SCAN+rVV10's energy from the gas was off by 0.38 eV on average (70% of their mean size), and too low in 16. These checks, and any counts of repeated searches, are from calculations in our DFT code, another code. The quickest 26 of 28 steps that were searched afresh in both codes had the same sort of outcome, though in one a search found only a part of the path. Their r²SCAN+rVV10 barriers and other energies differed by a mean 0.018 eV (under 2%), and by at most 0.05 eV but for two reaction energies (0.13 and 0.28 eV), whose searches probably found different products. The other 2 weren't compared.", "In a random 44 steps with a whole barrier, a harder search from another seed moved that by a mean 0.04 eV (3%), and lowered no highest saddle by over 0.05 eV, but in two it found only a barrier 0.3 or 0.5 eV (5 or 48%) higher. Of eight with a partial or stray path, it lowered one by 1.05 eV (75% of those barriers' mean). Of 11 with no barrier, it gave a saddle in one. ", "Energies are electronic ones, extrapolated to no smearing, with no zero-point, thermal or entropy terms and no spin–orbit coupling. They hold for this slab and coverage, and the slab's size wasn't varied for this case."], "doubts": ["This is one patch of 1.1 nm² of one glass, whose sites differ from each other and from other patches'.", "Some of these results are doubtful; see the notes after them."], "reacting_bonds": {"mechanism_searched": "The molecule's F goes to Al. Its H goes to O. The proton goes by way of H₂O, which takes it and gives up one of its own.", "site_and_mechanism": "over two bonded atoms", "bonds_to_form": ["Al75–F104", "O106–H105", "O90–H107"], "bonds_to_break": ["F104–H105", "O106–H107"], "bonds_free_to_break_or_stay": ["Al75–O90"]}, "outcome": "Three saddles were found on the path. The step's largest rise is from the adsorbed complex to the products apart. On its path the gas has already split at other atoms by intermediate 1, at -2.23 eV in r²SCAN+rVV10, and the way on to the named cation is uphill.", "values": [{"quantity": "barrier, for a later part of the step", "definition": "The energy of saddle 3 less that of the adsorbed complex. It's the path's largest rise from a minimum to a later saddle. The path itself starts 0.12 eV above the latter, and no barrier between those two was calculated.", "eV": {"r²SCAN+rVV10": 0.57, "HSE06-D3(BJ)": 0.71, "rev-vdW-DF2": 0.62, "RPBE": 0.88}, "agreement": "The slab's 3 methods with dispersion span 0.14 eV, or 25% of r²SCAN+rVV10's value.", "zero_point_term_to_add_eV": {"r²SCAN+rVV10": 0.04}}, {"quantity": "saddle's energy from the gas, for a later part of the step", "definition": "The energy of saddle 3 less that of the reactants apart. It's negative where the saddle lies below the gas's level.", "eV": {"r²SCAN+rVV10": -1.71, "HSE06-D3(BJ)": -1.44, "rev-vdW-DF2": -1.48, "RPBE": -0.64}, "agreement": "The slab's 3 methods with dispersion agree on the sign, and span 0.27 eV, or 16% of r²SCAN+rVV10's value. RPBE, without dispersion, has the same sign as r²SCAN+rVV10.", "zero_point_term_to_add_eV": {"r²SCAN+rVV10": 0.23}}, {"quantity": "reverse barrier, for a part of the step", "definition": "The energy of saddle 2 less that of intermediate 2. It's the largest such rise on the way back from the path's end.", "eV": {"r²SCAN+rVV10": 0.51, "HSE06-D3(BJ)": 0.49, "rev-vdW-DF2": 0.44, "RPBE": 0.41}, "agreement": "The slab's 3 methods with dispersion span 0.07 eV, or 14% of r²SCAN+rVV10's value.", "zero_point_term_to_add_eV": {"r²SCAN+rVV10": -0.11}}, {"quantity": "largest rise", "definition": "Each method's own largest rise from one state to a later one, between the reactants and the products, among the states that it calculated. In r²SCAN+rVV10 it's from the adsorbed complex to the products apart. In r²SCAN+rVV10 its surface after the step lies 1.43 eV above the lowest product found, so a better way to the gas may need up to that much less.", "eV": {"r²SCAN+rVV10": 1.62, "HSE06-D3(BJ)": 1.56, "rev-vdW-DF2": 1.51, "RPBE": 1.02}, "agreement": "The slab's 3 methods with dispersion span 0.11 eV, or 7% of r²SCAN+rVV10's value.", "zero_point_term_to_add_eV": {"r²SCAN+rVV10": -0.08}}, {"quantity": "adsorption energy", "definition": "The energy of the adsorbed complex less that of the reactants apart. It's negative where the gas binds, before it reacts. Only places near the reacting sites were searched.", "eV": {"r²SCAN+rVV10": -2.28, "HSE06-D3(BJ)": -2.15, "rev-vdW-DF2": -2.1, "RPBE": -1.53}, "agreement": "The slab's 3 methods with dispersion agree on the sign, and span 0.18 eV, or 8% of r²SCAN+rVV10's value. RPBE, without dispersion, has the same sign as r²SCAN+rVV10.", "zero_point_term_to_add_eV": {"r²SCAN+rVV10": 0.19}}, {"quantity": "reaction energy", "definition": "The energy of the products apart less that of the reactants apart. It's negative where the step releases energy. The surface after was relaxed from this path's end, and may not be in its lowest form.", "eV": {"r²SCAN+rVV10": -0.66, "HSE06-D3(BJ)": -0.59, "rev-vdW-DF2": -0.59, "RPBE": -0.5}, "agreement": "The slab's 3 methods with dispersion agree on the sign, and span 0.07 eV, or 11% of r²SCAN+rVV10's value. RPBE, without dispersion, has the same sign as r²SCAN+rVV10.", "zero_point_term_to_add_eV": {"r²SCAN+rVV10": 0.11}}, {"quantity": "reaction energy to the lowest product found", "definition": "The same equation's energy, to the lowest product of a separate search over sites and conformers, which a learned potential proposed and DFT relaxed. No path to that product was calculated. This case's series take this value. Its route or site: over two bonded atoms. In it Al75 is bonded to F100, F104, F102, O77 and F101; O90 is bonded to H107, Al89 and Al54; F104 is bonded to Al75; H107 is bonded to O90. The lowest product also has Al63–F102 and Al75–F101 formed, and Al84–F100 parted, which its energy includes.", "eV": {"r²SCAN+rVV10": -2.09, "HSE06-D3(BJ)": -1.94, "rev-vdW-DF2": -1.85, "RPBE": -1.47}, "agreement": "The slab's 3 methods with dispersion agree on the sign, and span 0.24 eV, or 11% of r²SCAN+rVV10's value. RPBE, without dispersion, has the same sign as r²SCAN+rVV10."}, {"quantity": "reaction energy before anything leaves", "definition": "The energy of the path's end less that of the reactants apart.", "eV": {"r²SCAN+rVV10": -1.82, "HSE06-D3(BJ)": -1.52, "rev-vdW-DF2": -1.56, "RPBE": -0.66}, "agreement": "The slab's 3 methods with dispersion agree on the sign, and span 0.30 eV, or 16% of r²SCAN+rVV10's value. RPBE, without dispersion, has the same sign as r²SCAN+rVV10.", "zero_point_term_to_add_eV": {"r²SCAN+rVV10": 0.24}}, {"quantity": "desorption energy of what leaves", "definition": "The energy of the products apart less that of the path's end. It includes the surface's relaxation afterwards, and no barrier to it was searched for. In r²SCAN+rVV10 its surface after the step lies 1.43 eV above the lowest product found, so a better way to the gas may need up to that much less.", "eV": {"r²SCAN+rVV10": 1.16, "HSE06-D3(BJ)": 0.93, "rev-vdW-DF2": 0.97, "RPBE": 0.16}, "agreement": "The slab's 3 methods with dispersion agree on the sign, and span 0.23 eV, or 20% of r²SCAN+rVV10's value. RPBE, without dispersion, has the same sign as r²SCAN+rVV10.", "zero_point_term_to_add_eV": {"r²SCAN+rVV10": -0.13}}], "notes": ["Where two minima follow each other on the path, the saddle between them wasn't located. They can differ in conformation or in bonding.", "No rate is given, since the barrier or the vibrations that were calculated don't support one."], "states": {"about": "All of these are r²SCAN+rVV10's, unless a key names another method. An atom's number is its place in the cell, and a bonded neighbour is any atom within about 1.3 times the sum of the covalent radii, which at a saddle can be a mere contact. Energies count from the surface before the step, with any arriving gas far away. An imaginary wavenumber is from DFT's curvature along a direction that the optimiser's model gave, so its size is roughly a lower limit. Stiff vibrations are the harmonic ones above 1300 cm⁻¹, of the atoms around the reacting bonds alone. A slab's gap and edges are those of the whole thin slab at its k-points, surface states and underside included, so they aren't the material's own. Where a molecule has no bound empty level, its LUMO is a state of its box. The dipole is the whole cell's, and is positive where its positive end is on top. Bader's charges are from VASP's smooth valence density, in basins that critic2 found, and in tests lay up to 0.23 e from those of our DFT code (about 6% of Si's, and 10% of H's). ", "in_order": [{"state": "the surface before the step", "is": "a minimum", "lengths_Å": {"Al75–O90": 1.79}, "bonded_neighbours_Å": {"Al75": "F102 1.65, F100 1.72, O90 1.79, O77 1.82", "O90": "Al75 1.79, Al89 1.88, Al54 1.89"}, "bader_charges_e": {"Al75": 2.5, "O90": -1.66}, "gap_eV": {"r²SCAN+rVV10": 4.48, "HSE06-D3(BJ)": 5.53}, "band_edges_from_the_vacuum_eV": {"r²SCAN+rVV10": {"highest_filled": -8.38, "lowest_empty": -3.91}, "HSE06-D3(BJ)": {"highest_filled": -9.3, "lowest_empty": -3.77}}, "dipole_e_Å": -1.37}, {"state": "the first arriving gas", "is": "a molecule of HF", "lengths_Å": {"F104–H105": 0.92}, "stiff_vibrations_per_cm": [4055], "bonded_neighbours_Å": {"F104": "H105 0.92", "H105": "F104 0.92"}, "bader_charges_e": {"F104": -0.77, "H105": 0.77}, "homo_lumo_gap_eV": {"r²SCAN+rVV10": 9.72, "HSE06-D3(BJ)": 10.73}}, {"state": "the second arriving gas", "is": "a molecule of H₂O", "lengths_Å": {"O106–H107": 0.96}, "stiff_vibrations_per_cm": [1629, 3778, 3882], "bonded_neighbours_Å": {"O106": "H107 0.96, H108 0.96", "H107": "O106 0.96"}, "bader_charges_e": {"O106": -1.25, "H107": 0.62}, "homo_lumo_gap_eV": {"r²SCAN+rVV10": 7.19, "HSE06-D3(BJ)": 7.95}}, {"state": "the adsorbed complex", "is": "a minimum off the path, the lowest that was found with the gas whole, which may lie at another site", "energy_eV": -2.28, "lengths_Å": {"O106–H105": 2.92, "F104–H105": 0.97, "O106–H107": 1.0, "O106–Al89": 1.88, "H105–F100": 1.46}, "stiff_vibrations_per_cm": [1641, 2985, 3203, 3798], "bonded_neighbours_Å": {"Al89": "F71 1.83, O81 1.83, O106 1.88, O90 1.89, O78 1.92, O56 2.15", "F100": "Al75 1.70", "F104": "H105 0.97", "H105": "F104 0.97", "O106": "H108 0.96, H107 1.00, Al89 1.88", "H107": "O106 1.00"}, "bader_charges_e": {"Al89": 2.53, "F100": -0.84, "F104": -0.79, "H105": 0.78, "O106": -1.4, "H107": 0.72, "sum over the atoms from the gas": 0.01}, "gap_eV": {"r²SCAN+rVV10": 4.67, "HSE06-D3(BJ)": 5.71}, "dipole_e_Å": -1.09, "other_bonds_since_the_reactants": "Al89–O106 formed, and Al84–F100 parted"}, {"state": "the path's start", "is": "a minimum", "energy_eV": -2.15, "lengths_Å": {"Al75–F104": 3.71, "O106–H105": 1.14, "O90–H107": 2.8, "F104–H105": 1.22, "O106–H107": 1.01, "Al75–O90": 1.76}, "other_bonds_since_the_reactants": "Al89–F104 formed"}, {"state": "saddle 1", "is": "a saddle", "energy_eV": -1.87, "lengths_Å": {"Al75–F104": 3.73, "O106–H105": 1.0, "O90–H107": 2.75, "F104–H105": 1.9, "O106–H107": 1.06, "Al75–O90": 1.76}, "angles_deg": {"H105–F104–Al75": 67, "O90–Al75–F104": 44, "F104–H105–O106": 127, "H107–O106–H105": 109, "O106–H107–O90": 106, "Al75–O90–H107": 65}, "imaginary_wavenumber_per_cm": 442, "stiff_vibrations_per_cm": [1647, 1671, 2315, 3293, 3707], "bonded_neighbours_Å": {"Al75": "F100 1.71, F102 1.72, O90 1.76, O77 1.79", "O90": "Al75 1.76, Al54 1.89, Al89 1.91", "F104": "Al89 1.71", "H105": "O106 1.00", "O106": "H108 0.97, H105 1.00, H107 1.06", "H107": "O106 1.06"}, "bader_charges_e": {"Al75": 2.5, "O90": -1.66, "F104": -0.86, "H105": 0.72, "O106": -1.26, "H107": 0.72}, "gap_eV": {"r²SCAN+rVV10": 4.57, "HSE06-D3(BJ)": 5.62}, "dipole_e_Å": -0.68, "other_bonds_since_the_reactants": "Al89–F104 formed, and O56–Al89 parted"}, {"state": "intermediate 1", "is": "a minimum", "energy_eV": -2.23, "lengths_Å": {"Al75–F104": 3.68, "O106–H105": 0.97, "O90–H107": 2.8, "F104–H105": 2.74, "O106–H107": 1.01, "Al75–O90": 1.76}, "other_bonds_since_the_reactants": "Al89–F104 formed, and O56–Al89 parted"}, {"state": "saddle 2", "is": "a saddle", "energy_eV": -1.72, "lengths_Å": {"Al75–F104": 4.08, "O106–H105": 0.97, "O90–H107": 1.34, "F104–H105": 3.01, "O106–H107": 1.14, "Al75–O90": 1.83}, "angles_deg": {"H105–F104–Al75": 60, "O90–Al75–F104": 36, "F104–H105–O106": 45, "H107–O106–H105": 110, "O106–H107–O90": 160, "Al75–O90–H107": 89}, "imaginary_wavenumber_per_cm": 348, "stiff_vibrations_per_cm": [1487, 1626, 1726, 2882, 3777], "bonded_neighbours_Å": {"Al75": "F102 1.66, F100 1.71, O77 1.78, O90 1.83", "O90": "Al75 1.83, Al54 1.95, Al89 2.10", "F104": "Al89 1.73", "H105": "O106 0.97", "O106": "H105 0.97, H108 1.02, H107 1.14", "H107": "O106 1.14"}, "bader_charges_e": {"Al75": 2.5, "O90": -1.59, "F104": -0.83, "H105": 0.69, "O106": -1.28, "H107": 0.65}, "gap_eV": {"r²SCAN+rVV10": 4.55, "HSE06-D3(BJ)": 5.6}, "dipole_e_Å": -1.1, "other_bonds_since_the_reactants": "Al89–F104 formed"}, {"state": "intermediate 2", "is": "a minimum", "energy_eV": -2.23, "lengths_Å": {"Al75–F104": 3.76, "O106–H105": 0.96, "O90–H107": 0.98, "F104–H105": 3.1, "O106–H107": 2.48, "Al75–O90": 1.91}, "stiff_vibrations_per_cm": [1681, 3157, 3487, 3808], "bonded_neighbours_Å": {"Al75": "F102 1.67, F100 1.77, O77 1.85, O90 1.91, O106 1.99", "O90": "H107 0.98, Al75 1.91, Al54 1.94, Al89 2.26", "F104": "Al89 1.71", "H105": "O106 0.96", "O106": "H105 0.96, H108 1.00, Al75 1.99", "H107": "O90 0.98"}, "bader_charges_e": {"Al75": 2.52, "O90": -1.52, "F104": -0.84, "H105": 0.67, "O106": -1.37, "H107": 0.66}, "gap_eV": {"r²SCAN+rVV10": 4.56, "HSE06-D3(BJ)": 5.6}, "dipole_e_Å": -0.91, "other_bonds_since_the_reactants": "Al75–O106 and Al89–F104 formed, and O56–Al89 and Al89–O90 parted"}, {"state": "intermediate 3", "is": "a minimum", "energy_eV": -1.75, "lengths_Å": {"Al75–F104": 3.01, "O106–H105": 0.98, "O90–H107": 1.0, "F104–H105": 3.02, "O106–H107": 3.58, "Al75–O90": 1.8}, "other_bonds_since_the_reactants": "Al40–O50, Al58–O77, Al75–O106 and Al89–F104 formed, and O50–Al58 and Al75–O77 parted"}, {"state": "saddle 3", "is": "a saddle", "energy_eV": -1.71, "lengths_Å": {"Al75–F104": 2.54, "O106–H105": 1.01, "O90–H107": 0.99, "F104–H105": 3.26, "O106–H107": 3.81, "Al75–O90": 1.81}, "angles_deg": {"H105–F104–Al75": 45, "O90–Al75–F104": 68, "F104–H105–O106": 41, "H107–O106–H105": 101, "O106–H107–O90": 34, "Al75–O90–H107": 107}, "stiff_vibrations_per_cm": [1608, 2916, 3288, 3598], "bonded_neighbours_Å": {"Al75": "F102 1.63, F100 1.71, O90 1.81, O106 1.82", "O90": "H107 0.99, Al75 1.81, Al89 2.02, Al54 2.08", "F104": "Al89 1.74", "H105": "O106 1.01", "O106": "H108 0.98, H105 1.01, Al75 1.82", "H107": "O90 0.99"}, "bader_charges_e": {"Al75": 2.51, "O90": -1.54, "F104": -0.86, "H105": 0.69, "O106": -1.44, "H107": 0.68}, "gap_eV": {"r²SCAN+rVV10": 4.58, "HSE06-D3(BJ)": 5.64}, "dipole_e_Å": -1.12, "other_bonds_since_the_reactants": "Al40–O50, Al58–O77 and Al89–F104 formed, and O50–Al58 and Al75–O77 parted"}, {"state": "the path's end", "is": "a minimum", "energy_eV": -1.82, "lengths_Å": {"Al75–F104": 1.94, "O106–H105": 1.02, "O90–H107": 0.99, "F104–H105": 3.22, "O106–H107": 4.04, "Al75–O90": 1.87}, "stiff_vibrations_per_cm": [1641, 2849, 3375, 3772], "bonded_neighbours_Å": {"Al75": "F102 1.64, F100 1.77, F104 1.94, O106 1.86, O90 1.87", "O90": "H107 0.99, Al75 1.87, Al89 1.99, Al54 2.00", "F104": "Al89 1.83, Al75 1.94", "H105": "O106 1.02", "O106": "H108 0.97, H105 1.02, Al75 1.86", "H107": "O90 0.99"}, "bader_charges_e": {"Al75": 2.53, "O90": -1.53, "F104": -0.88, "H105": 0.7, "O106": -1.37, "H107": 0.68}, "gap_eV": {"r²SCAN+rVV10": 4.57, "HSE06-D3(BJ)": 5.63}, "dipole_e_Å": -1.1, "other_bonds_since_the_reactants": "Al40–O50, Al58–O77, Al75–O106 and Al89–F104 formed, and O50–Al58 and Al75–O77 parted"}, {"state": "the surface after the step", "is": "a minimum", "lengths_Å": {"Al75–F104": 1.76, "O90–H107": 0.98, "Al75–O90": 1.86}, "stiff_vibrations_per_cm": [3472], "bonded_neighbours_Å": {"Al75": "F100 1.63, F102 1.64, F104 1.76, O90 1.86", "O90": "H107 0.98, Al75 1.86, Al89 1.99, Al54 2.26", "F104": "Al75 1.76, Al89 1.87", "H107": "O90 0.98"}, "bader_charges_e": {"Al75": 2.51, "O90": -1.54, "F104": -0.86, "H107": 0.69}, "gap_eV": {"r²SCAN+rVV10": 4.57, "HSE06-D3(BJ)": 5.63}, "band_edges_from_the_vacuum_eV": {"r²SCAN+rVV10": {"highest_filled": -8.52, "lowest_empty": -3.95}, "HSE06-D3(BJ)": {"highest_filled": -9.41, "lowest_empty": -3.78}}, "dipole_e_Å": -1.35, "other_bonds_since_the_reactants": "Al40–O50, Al58–O77 and Al89–F104 formed, and O50–Al58, Al75–O77 and Al84–F100 parted"}, {"state": "the leaving gas", "is": "a molecule of H₂O", "lengths_Å": {"O106–H105": 0.96}, "stiff_vibrations_per_cm": [1635, 3777, 3881], "bonded_neighbours_Å": {"H105": "O106 0.96", "O106": "H108 0.96, H105 0.96"}, "bader_charges_e": {"H105": 0.61, "O106": -1.24}, "homo_lumo_gap_eV": {"r²SCAN+rVV10": 7.2, "HSE06-D3(BJ)": 7.96}}]}, "structures": {"about": "Positions in Å of the reacting groups and the atoms that hold them, with the vacuum along +z. The minima and saddles are r²SCAN+rVV10's. The slab is periodic in its plane, so two bonded atoms may be printed a cell apart.", "the path's start": "Al54 9.53 4.30 13.71; Al75 9.29 2.60 16.11; O77 9.53 1.15 15.08; Al89 7.61 5.65 15.47; O90 8.69 4.09 15.39; F100 8.21 1.77 17.15; F102 10.53 3.16 17.13; F104 7.36 5.57 17.24; H105 8.38 5.29 17.85; O106 9.32 4.99 18.42; H107 9.89 4.33 17.90; H108 9.08 4.56 19.25", "saddle 1": "Al54 9.51 4.31 13.71; Al75 9.25 2.60 16.10; O77 9.52 1.15 15.08; Al89 7.54 5.63 15.60; O90 8.66 4.10 15.39; F100 8.22 1.75 17.16; F102 10.53 3.19 17.10; F104 7.41 5.62 17.30; H105 9.30 5.80 17.45; O106 9.89 5.32 18.09; H107 10.22 4.42 17.63; H108 9.29 5.07 18.81", "saddle 2": "Al54 9.57 4.30 13.75; Al75 9.46 2.45 16.11; O77 9.49 1.08 14.98; Al89 7.56 5.73 15.48; O90 8.88 4.10 15.57; F100 8.32 1.67 17.11; F102 10.95 2.74 16.78; F104 7.25 5.71 17.18; H105 10.18 5.62 17.86; O106 9.48 4.96 17.77; H107 9.39 4.62 16.68; H108 8.57 5.42 17.83", "saddle 3": "Al54 9.52 4.18 13.69; Al75 8.52 3.29 17.15; O77 9.27 0.28 14.33; Al89 7.57 5.80 15.45; O90 8.88 4.28 15.67; F100 8.91 1.75 16.54; F102 9.43 3.76 18.41; F104 7.26 5.51 17.14; H105 6.44 2.39 16.62; O106 6.74 2.99 17.38; H107 9.74 4.74 15.83; H108 6.26 3.84 17.35", "the path's end": "Al54 9.52 4.18 13.69; Al75 8.22 3.50 17.16; O77 9.28 0.33 14.36; Al89 7.61 5.76 15.36; O90 8.89 4.25 15.59; F100 8.67 1.89 16.57; F102 9.21 3.78 18.44; F104 7.39 5.25 17.11; H105 6.31 2.26 16.58; O106 6.49 2.85 17.39; H107 9.74 4.67 15.83; H108 5.79 3.50 17.47"}, "notes_on_the_results": {"doubts": ["Intermediate 3 lies 0.48 eV above intermediate 2. No path up to it was converged, so a higher saddle may lie there.", "At the path's start F104–H105 parted already. No saddle was located for that, and one may lie higher.", "By intermediate 3, Al40–O50 and Al58–O77 formed, and O50–Al58 parted too. The equation doesn't show that, and the energies include it.", "In the adsorbed complex, from which the barrier counts, the gas is bonded to Al89 and not to the reacting site. It binds there by 2.28 eV in r²SCAN+rVV10, so much of that value may be its release, and not the reaction's own barrier."]}, "run_times": ["search for the step's paths with the learned potential PET-MAD and D3(BJ) (108 atoms): 7,562 s on 16 vCPUs (AMD EPYC).", "starts for a second search with the learned potential PET-MAD and D3(BJ) (108 atoms): 453 s on 8 vCPUs (AMD EPYC).", "searches for saddles and their ends with a learned potential, and not DFT (108 atoms): 153 s on one shared H100.", "single points on a second search's paths with the learned potential PET-MAD and D3(BJ) (108 atoms): 311 s on 4 vCPUs (AMD EPYC).", "r²SCAN+rVV10 relaxation in VASP, with the learned potential PET-MAD choosing the steps, 10 runs (103 to 108 atoms): 182 to 1,310 s each on 32 vCPUs (AMD EPYC, Intel Xeon).", "r²SCAN+rVV10 single point in VASP, after a rough start in RPBE, 18 runs (103 to 108 atoms): 165 to 412 s each on 32 vCPUs (AMD EPYC, Intel Xeon).", "r²SCAN+rVV10 relaxation of a molecule in VASP, with the learned potential PET-MAD choosing the steps, 3 runs (2 to 3 atoms): 76 to 112 s each on 8 vCPUs (AMD EPYC, Intel Xeon).", "r²SCAN+rVV10 single point of a molecule in VASP, after a rough start in RPBE, 3 runs (2 to 3 atoms): 80 to 94 s each on 8 vCPUs (AMD EPYC, Intel Xeon).", "r²SCAN+rVV10 search for saddles and their ends in VASP, with the learned potential PET-MAD choosing the steps (108 atoms): 6,319 s on 32 vCPUs (Intel Xeon).", "search for the lowest product with the learned potential PET-MAD and D3(BJ), 2 runs (105 to 108 atoms): 450 to 735 s each on 16 vCPUs (AMD EPYC).", "first guesses at the step's saddles with the learned potential PET-MAD and D3(BJ) (105 atoms): 294 s on 16 vCPUs (AMD EPYC).", "relaxations with a learned potential, and not DFT (105 atoms): 40 s on one shared H100.", "checks of the proposed structures with the learned potential PET-MAD and D3(BJ) (105 atoms): 33 s on 8 vCPUs (AMD EPYC).", "rev-vdW-DF2 single point in VASP, after a rough start in RPBE, 9 runs (103 to 108 atoms): 126 to 298 s each on 16 vCPUs (AMD EPYC, Intel Xeon).", "RPBE single point in VASP, after a rough start in RPBE, 9 runs (103 to 108 atoms): 108 to 266 s each on 16 vCPUs (AMD EPYC, Intel Xeon).", "HSE06-D3(BJ) single point in VASP, after a rough start in RPBE, 9 runs (103 to 108 atoms): 261 to 502 s each on 32 vCPUs (AMD EPYC, Intel Xeon).", "rev-vdW-DF2 single point of a molecule in VASP, after a rough start in RPBE, 3 runs (2 to 3 atoms): 34 to 39 s each on 8 vCPUs (AMD EPYC, Intel Xeon).", "RPBE single point of a molecule in VASP, after a rough start in RPBE, 3 runs (2 to 3 atoms): 19 to 22 s each on 8 vCPUs (AMD EPYC, Intel Xeon).", "HSE06-D3(BJ) single point of a molecule in VASP, after a rough start in RPBE, 3 runs (2 to 3 atoms): 25 to 30 s each on 8 vCPUs (AMD EPYC, Intel Xeon).", "r²SCAN+rVV10 force constants by finite differences in VASP, 8 runs (103 to 108 atoms): 2,018 to 4,692 s each on 32 vCPUs (AMD EPYC, Intel Xeon).", "r²SCAN+rVV10 force constants by finite differences in VASP, 3 runs (2 to 3 atoms): 263 to 425 s each on 8 vCPUs (AMD EPYC, Intel Xeon)."]}